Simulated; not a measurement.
{"formula": "OsB2", "space_group": "Pmmn", "property": "the elastic constants, and the bulk, shear and Young's moduli", "method": {"name": "small strains, starting from the crystal as relaxed in r²SCAN", "program": "VASP 6.6.1", "run_in": "r²SCAN", "as_run": ["VASP strained the relaxed crystal, in r²SCAN."], "in_general": "The cell is strained slightly along each independent direction, its atoms are relaxed, and the elastic constants are read from the stresses, in the ground state's own method and magnetic order. The moduli are Hill's means for a dense polycrystal at 0 K. They say how a perfect crystal gives at first, and nothing of when it yields or breaks. Our DFT code, VASP or ABINIT gives the forces and stresses, and our own scripts fit the constants to them. Outside our DFT code they also relax the atoms, and they correct VASP's stress for its cutoff."}, "notes": ["VASP strained the relaxed crystal, in r²SCAN."], "values": {"bulk_modulus_in_GPa": 324, "shear_modulus_in_GPa": 180, "Young's_modulus_in_GPa": 455}, "structure": {"origin_choice": 2, "cell": {"a": 2.877, "b": 4.684, "c": 4.076}, "sites": [["Os", "2a", 0.25, 0.25, 0.1562], ["B", "4e", 0.25, 0.0559, 0.6389]], "relaxed_in": "r²SCAN", "starting_structure": "a measured one from the Crystallography Open Database"}, "notes_on_the_results": {"notes": ["Elastic constants in GPa (atoms relaxed under strains of about 2%, x along a and y in the plane of a and b): C₁₁ = 568, C₁₂ = 178, C₁₃ = 129, C₂₂ = 595, C₂₃ = 186, C₃₃ = 789, C₄₄ = 189, C₅₅ = 87.4, C₆₆ = 206.", "A polycrystal, by Hill's mean: bulk modulus 324 GPa, shear modulus 180 GPa, Young's modulus 455 GPa, Poisson's ratio 0.27."]}, "run_times": {"this_calculation": ["The learned potential PET-OMat, finite-difference Hessian to precondition DFT's relaxation, 6 runs (6 atoms): 8 to 10 s each on 4 vCPUs (AMD EPYC), summing to 53 s.", "VASP, r²SCAN relaxation in a fixed cell for the elastic constants, 6 runs (6 atoms, 5,865 k-points): from 11 min (3 steps) to 15 min (4 steps) on 32 vCPUs, summing to 78 min.", "Together these used 42 vCPU-hours."]}}